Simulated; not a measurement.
{"step": "CNH* → NH* + C*", "face": "θ-CuAl₂(001)", "about": "Part of a network of reactions for the thermal atomic layer deposition of CuAl2 on itself. The slab was cut from the crystal at rev-vdW-DF2's lattice (a = 6.044, c = 4.870 Å), and is 7.1 Å thick, with its lowest 55% of atoms held and Al outermost. In rev-vdW-DF2 it had the lowest surface energy of 29 endings of 9 low-index faces that aren't polar, each in its smallest cell, at chemical potentials midway between those of the film's equilibria with its two neighbouring solids. In rev-vdW-DF2's tests of this slab with Cl, CO and an adatom, a finer k-mesh than the energies' moved an energy of adsorption by up to 0.07 eV (5.8%), a wider cell (where the site was the same) by 0.02 eV (1.8%), and more held layers by 0.10 eV (8.0%), where the percentages are of those energies' mean size. The film is taken to be this form of the crystal, though it may grow in another, or be amorphous.", "method": "Plane-wave PAW DFT in our DFT code. rev-vdW-DF2 made the structures and vibrations, from starts that learned potentials proposed, and r²SCAN+rVV10, optB88-vdW and RPBE are single points on those structures. optB88-vdW is close kin to rev-vdW-DF2, so their agreement shows little, and RPBE has no dispersion, so it binds large fragments too weakly. A star marks what is adsorbed. Each fragment is alone in its cell on a clean face, where a film that grows is crowded and rough. Energies are electronic, with no zero-point energy unless they say so. The slab is Al64Cu24, with its lowest 48 atoms held, in a cell of 1.46 nm² by 22.5 Å, with a dipole correction. Its k-mesh is 3×3 for structures and 3×3 for energies, which are extrapolated from a Gaussian smearing of 0.2 eV. Each energy had a search for lower electronic states. rev-vdW-DF2's also tested for a magnet, and the other methods have spin only where it found one. Wavenumbers are with the slab held still, so by the reduced mass the stretch of a bond to one of its atoms is too low, by up to about half where that atom is much the lighter. Reactants and products are each at their lowest found, and apart, from runs that aren't among those timed here. Atoms count as bonded within 1.22 times the sum of their covalent radii plus 0.1 Å, and hollows of different stacking aren't told apart.", "search": "The learned potential PET-MAD began 18 scans and 40 guesses with the bonds half made, and refined the lowest, which it also tried at 24 other places. Another learned potential climbed from 32 copies of the lowest tops. DFT tried 3 of the lowest paths, and a lower one may exist. Moves between sites and conformers are taken to be faster than the step. One calculator jumped between all these structures, which is the likely cause of any warning on its trajectory's energy.", "known_errors": ["Against 15 barriers of small molecules on Ru, Rh, Ir and NiAl, derived from measurements (three are those of functionals that match molecular beams, one of them RPBE), the mean absolute error was 0.41 eV (46% of the mean size) in rev-vdW-DF2, 0.50 (55%) in r²SCAN+rVV10, 0.35 (39%) in optB88-vdW and 0.16 (18%) in RPBE. On average rev-vdW-DF2 put the 7 from the gas 0.56 eV (77%) too low, the 5 splittings on the surface 0.29 eV (31%) too low and the 3 recombinations 0.28 eV (22%) too high. In rev-vdW-DF2, 29 differences between them of over 0.2 eV (0.87 on average) were 58% off, and 86% had the right sign. So rev-vdW-DF2 missed our pass mark (0.2 eV and 25%, with differences under 50% off and 85% right in sign). RPBE met it. Trends between faces are barely tested. No measured case had a halogen, a precursor or a large ligand, or was on Mo or a silicide.", "A random 162 steps were searched again on PET-MAD alone, about three times as hard and from another seed. In rev-vdW-DF2 its top was over 0.1 eV lower (about 14% of a typical barrier) in 24, and that much higher in 11. Only 10 of the lower ones were converged saddles that lead to the products, and those were at most 0.5 eV lower.", "As a test of the program alone, VASP made r²SCAN+rVV10 single points on the same structures for 1099 steps of smaller fragments without spin. Its barriers differed from our DFT code's by a mean 0.004 eV (0.6% of their mean size), and by at most 0.03."], "outcome": "The top is a saddle that was converged on DFT's forces, with a negative curvature along its mode. DFT relaxations from its two sides gave the structures before and after it. Those could stop at 0.05 eV/Å, so either may be a shelf and no true minimum.", "top_above_the_reactants_eV": {"rev-vdW-DF2": 0.99, "r²SCAN+rVV10": 1.04, "optB88-vdW": 0.93, "RPBE": 0.97, "range": "0.11 eV, 11% of their mean size (0.11 eV without RPBE)"}, "reaction_energy_eV": {"rev-vdW-DF2": -1.27, "r²SCAN+rVV10": -1.44, "optB88-vdW": -1.38, "RPBE": -1.38, "range": "0.17 eV, 12% of their mean size (0.17 eV without RPBE)", "signs": "agree"}, "rates": {"about": "By transition-state theory, at kT/h over the highest in free energy of the top and the two sides, with no tunnelling, diffusion or count of equivalent paths. Where two fragments meet, a constant is per site, and is to be multiplied by both coverages. The adsorbate's atoms vibrate harmonically on a rigid slab, with imaginary modes and those under 50 cm⁻¹ raised to that, which understates the entropy of what is loosely bound.", "°C": [200, 300, 400], "forward": {"rev-vdW-DF2_zero_point_change_to_the_top_eV": -0.07, "rev-vdW-DF2_prefactor_over_the_top_at_300_°C_per_s": "9.5e+12", "log10_rate_constant_per_s": {"rev-vdW-DF2": [3.1, 4.9, 6.1], "r²SCAN+rVV10": [2.6, 4.4, 5.8], "optB88-vdW": [3.7, 5.4, 6.5], "RPBE": [3.3, 5.0, 6.3], "range": [1.1, 1.0, 0.7], "range_without_RPBE": [1.1, 1.0, 0.7]}}, "backward": {"rev-vdW-DF2_zero_point_change_to_the_top_eV": -0.03, "rev-vdW-DF2_prefactor_over_the_top_at_300_°C_per_s": "8.4e+12", "log10_rate_constant_per_s": {"rev-vdW-DF2": [-10.9, -6.7, -3.8], "r²SCAN+rVV10": [-13.3, -8.7, -5.4], "optB88-vdW": [-11.4, -7.2, -4.1], "RPBE": [-11.9, -7.5, -4.4], "range": [2.4, 2.0, 1.6], "range_without_RPBE": [2.4, 2.0, 1.6]}}}, "in_rev-vdW-DF2": {"apart": {"CNH*": "C to 3 Al and 1 Cu; N to 2 Al", "C*": "C to 4 Al and 1 Cu", "NH*": "N to 3 Al"}, "along_the_path": {"before": {"eV_against_the_top_on_the_structures_mesh": -0.99, "parting_C1–N2_Å": 1.49, "bonded": "C to 3 Al and 1 Cu; N to 2 Al"}, "top": {"eV_against_the_top_on_the_structures_mesh": 0.0, "parting_C1–N2_Å": 2.17, "bonded": "C to 3 Al and 1 Cu; N to 2 Al"}, "after": {"eV_against_the_top_on_the_structures_mesh": -2.23, "parting_C1–N2_Å": 2.9, "bonded": "C to 4 Al and 1 Cu; N to 3 Al"}}, "at_the_top": {"bonds_to_the_slab_Å": {"C1–Cu(s)": [1.99], "C1–Al(s)": [1.99, 1.99, 2.24], "N2–Al(s)": [1.88, 1.89]}, "own_bonds_Å": {"N2–H3": 1.03}, "bader_charge_e": -3.06, "bader_charges_e": {"C1": -1.8, "N2": -1.62, "H3": 0.36}, "work_function_eV": {"clean": 4.06, "with_it": 3.96}, "d_band_centre_of_the_bonded_atoms_when_clean_eV": -3.8, "largest_move_of_a_slab_atom_Å": 0.61, "wavenumbers_cm-1": "359i 342 413 483 499 561 571 844 3379", "structure_Å": "C1 0.00 0.00 0.77; N2 -2.06 -0.23 1.43; H3 -2.19 -0.15 2.44; Cu(s) -0.51 0.01 -1.15; Al(s) 0.55 1.86 0.33; Al(s) 1.53 -1.17 0.31; Al(s) -1.41 -1.71 0.45; Al(s) -2.59 0.98 0.09"}}, "run_times": ["a search for a fragment's poses with the learned potential PET-MAD (91 atoms): 180 s on 16 vCPUs (AMD EPYC).", "a search for a step's saddles with the learned potential PET-MAD (91 atoms): 848 s on 16 vCPUs (Intel Xeon).", "rev-vdW-DF2 search for a saddle and its ends in our DFT code, with the learned potential PET-MAD choosing the steps (91 atoms): 1,381 s on 16 vCPUs (AMD EPYC).", "rev-vdW-DF2 relaxation of a slab in our DFT code (88 atoms): 45 s on 16 vCPUs (AMD EPYC).", "rev-vdW-DF2 single point on a slab in our DFT code, with a search for lower electronic states, 3 runs (88 to 91 atoms): 23 to 296 s each on 16 vCPUs (AMD EPYC).", "r²SCAN+rVV10 single point on a slab in our DFT code, with a search for lower electronic states, 2 runs (88 to 91 atoms): 96 to 166 s each on 16 vCPUs (AMD EPYC).", "optB88-vdW single point on a slab in our DFT code, with a search for lower electronic states, 2 runs (88 to 91 atoms): 29 to 67 s each on 16 vCPUs (AMD EPYC).", "RPBE single point on a slab in our DFT code, with a search for lower electronic states, 2 runs (88 to 91 atoms): 28 to 37 s each on 16 vCPUs (AMD EPYC).", "searches for saddles and their ends with a learned potential, and not DFT (91 atoms): 34 s on one shared H100.", "rev-vdW-DF2 force constants of an adsorbate by finite differences in our DFT code (91 atoms): 345 s on 16 vCPUs (AMD EPYC)."]}